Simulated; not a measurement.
{"formula": "Ag2PbAuCl6", "space_group": "P-1", "property": "band gap", "method": {"name": "HSE06, without phonons or spin–orbit coupling, but for the values that name the coupling", "program": "dft", "known_error": "We have no test on such magnets, and in our tests on 44 magnetic insulators of 3d metals HSE06 missed the measured gap by 0.7 eV on average."}, "notes": ["Whether the gap is direct is judged in the zone of the magnetic cell, which is twice as large as the crystal's primitive cell and folds its bands.", "That is with the moments along c, and is only an estimate, since a magnet's band edges may be other states in the two methods.", "The remaining notes are on the crystal's structure and ground state.", "r²SCAN+rVV10 can choose the wrong magnetic order, or give one to a crystal that really has none."], "structure": {"cell": {"a": 6.55, "b": 7.093, "c": 6.776, "alpha": 110.74, "beta": 115.49, "gamma": 90.6}, "sites": [["Ag", "2i", 0.1962, 0.551, 0.4106], ["Pb", "1a", 0, 0, 0], ["Au", "1e", 0.5, 0.5, 0], ["Cl", "2i", 0.0967, 0.2354, 0.4778], ["Cl", "2i", 0.2663, 0.7109, 0.1586], ["Cl", "2i", 0.4372, 0.2532, 0.1506]], "relaxed_in": "r²SCAN+rVV10", "starting_structure": "a calculated one from the Alexandria database"}, "values": {"band_gap_eV": 1.53, "gap_type": "indirect", "least_direct_gap_eV": 1.57, "band_gap_with_spin_orbit_eV": 1.51, "sizes_of_the_largest_moments_within_atomic_spheres_μB": {"Au": 0.46, "Cl": 0.1}}, "ground_state": {"method": "r²SCAN+rVV10", "program": "dft", "energy_above_hull_meV_per_atom": 93, "band_gap_eV": 0.63, "band_gap_with_spin_orbit_eV": 0.61, "magnetic_order": "antiferromagnetic"}, "notes_on_the_results": {"notes": ["The gap with spin–orbit coupling is HSE06's, less the 0.02 eV that the coupling takes from the gap in r²SCAN+rVV10 on this structure.", "The coupling changes the ground state's gap by at most a third, and on average narrows its direct gaps by under a third of the least one, so the bands are taken not to be inverted by it."]}, "run_times": {"this_property": ["HSE06 single point with band energies (20 atoms, 18 k-points, bands at 11 k-points, spin-polarised): 2.0 min on 32 vCPUs (Intel Xeon)."]}}